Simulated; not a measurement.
{"formula": "Ga2Te2Se", "space_group": "Cc", "property": "surface energy and band edges", "of": {"face": "(2 0 1)", "terminations": ["half a plane of Te, with Se at 0.36 Å beneath it as cut", "half a plane of Te, with GaTe at 0.62 Å beneath it as cut"]}, "method": {"name": "r²SCAN+rVV10 on a slab", "program": "dft"}, "notes": ["The cut leaves half of one plane on each side, and a face that ends in a whole plane can have very different values.", "The cut breaks 5.2 Ga–Te (2.64 to 2.68 Å) and 1.2 Ga–Se (2.35 Å) bonds per nm², for the two new faces together.", "The slab's two sides differ, so its energy and stress are their means, and any pair of numbers is in the order of the terminations.", "The slab is bare and stoichiometric. A learned potential (PET-OMat) chose its cut.", "The values leave out spin–orbit coupling.", "The remaining notes are on the crystal's structure and ground state.", "The gap in r²SCAN+rVV10 is typically 20 to 30% too narrow, by our tests.", "With spin–orbit coupling a gap in r²SCAN+rVV10 is usually too narrow, so it needn't be nearer the real one than the gap without."], "caution": "Some of these results are doubtful; see the notes after them.", "structure": {"cell": {"a": 12.297, "b": 7.06, "c": 7.907, "beta": 120.76}, "sites": [["Ga", "4a", 0, 0.057, 0], ["Ga", "4a", 0.1551, 0.3948, 0.4973], ["Te", "4a", 0.0133, 0.4159, 0.1093], ["Te", "4a", 0.3562, 0.3877, 0.1137], ["Se", "4a", 0.1992, 0.0888, 0.6331]], "relaxed_in": "r²SCAN+rVV10", "starting_structure": "a calculated one from the Open Quantum Materials Database", "slab": {"atoms": 100, "thickness_A": 17.1, "surface_cell": {"a": 12.75, "b": 14.12, "gamma": 73.9}}}, "values": {"mean_surface_energy_J_per_m2": null, "ionisation_energy_eV": null, "electron_affinity_eV": null}, "ground_state": {"method": "r²SCAN+rVV10", "program": "dft", "energy_above_hull_meV_per_atom": 15, "magnetic_order": "none"}, "notes_on_the_results": {"notes": ["As cut, the slab has an electric field inside, from a polar cut or from charge that passes between its sides, and it wasn't relaxed. Another termination of this face needn't have one. Such a field tilts a slab's levels, and makes its energy depend on its thickness. So its figures are unreliable, and none is given as a value."], "on_the_method": {"known_error": "None applies, since it gives no value."}}, "run_times": {"this_property": ["The learned potential PET-OMat, first guess at the structure, which DFT may not use (10 atoms): 9 s on 4 vCPUs (AMD EPYC).", "The learned potential PET-OMat, screening and relaxations of candidate slabs, 3 runs (at most 128 atoms): from 58 s (1 face) to 5.4 min (14 faces) on 16 vCPUs, summing to 7.5 min.", "r²SCAN+rVV10 single point, 31 runs: from 12 s (20 atoms, 30 k-points) to 7.1 min (100 atoms, 20 k-points, cell with vacuum) on 16 vCPUs, summing to 48 min.", "r²SCAN+rVV10 single point, 4 runs (10 atoms): from 10 s (48 k-points) to 48 s (120 k-points) on 4 vCPUs (AMD EPYC), summing to 79 s.", "r²SCAN+rVV10 relaxation in a fixed cell, 10 runs (cell with vacuum): from 29 s (30 atoms, 6 k-points, 6 steps) to 3.1 min (40 atoms, 30 k-points, 6 steps) on 16 vCPUs, summing to 18 min.", "r²SCAN+rVV10 single point with band energies, 3 runs (cell with vacuum): from 87 s (50 atoms, 12 k-points, bands at 17 k-points) to 4.0 min (80 atoms, 6 k-points, bands at 17 k-points) on 16 vCPUs, summing to 9.3 min.", "r²SCAN+rVV10 single point with band energies, 2 runs (10 atoms, bands at 1 k-point): 6 s (3×3×3 k-mesh) and 9 s (60 k-points) on 4 vCPUs (AMD EPYC).", "HSE06 single point with band energies (10 atoms, 60 k-points, bands at 3 k-points): 33 s on 16 vCPUs (AMD EPYC).", "HSE06 single point, 4 runs (cell with vacuum): from 2.0 min (30 atoms, 6 k-points) to 2.8 min (30 atoms, 9 k-points) on 16 vCPUs (AMD EPYC), summing to 9.1 min.", "Together these used 25 vCPU-hours.", "These runs were for 6 cuts of its faces together."]}}